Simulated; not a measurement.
{"formula": "MgPtAsO6", "space_group": "P-31c", "property": "band gap", "method": {"name": "HSE06, without phonons or spin–orbit coupling", "program": "dft", "known_error": "In our tests HSE06 and r²SCAN disagreed on which magnets are half-metals, as on Co₂MnSi and Co₂FeSi, and we have no test of one spin's gap against measurement."}, "notes": ["HSE06 exaggerates a metal's splitting of the spins, and can make a half-metal of one that really has no such gap, or no moments.", "The calculation keeps the crystal's symmetry, so it could miss a gap that needs orbitals or charges to order, or atoms to pair.", "Spin–orbit coupling, which is left out, can open a gap in a partly filled 4d or 5d shell.", "The remaining notes are on the crystal's structure and ground state.", "Without a U, r²SCAN can turn an insulating oxide or halide with moments into a metal.", "r²SCAN can give a metal moments that are too large, or that the real one lacks, and can choose the wrong order."], "caution": "The crystal's structure or ground state is in some doubt; see the notes after the results.", "structure": {"cell": {"a": 4.978, "c": 8.8}, "sites": [["Mg", "2b", 0, 0, 0], ["Pt", "2c", "1/3", "2/3", 0.25], ["As", "2d", "2/3", "1/3", 0.25], ["O", "12i", 0.0207, 0.3625, 0.635]], "relaxed_in": "r²SCAN", "starting_structure": "a calculated one from the Alexandria database"}, "values": {"band_gap_eV": 0.0, "gap_of_one_spin_eV": 4.53, "sizes_of_the_largest_moments_within_atomic_spheres_μB": {"Pt": 0.22, "O": 0.12}}, "ground_state": {"method": "r²SCAN", "program": "dft", "energy_above_hull_meV_per_atom": 63, "band_gap_eV": 0.0, "band_gap_with_spin_orbit_eV": 0.0, "magnetic_order": "ferromagnetic"}, "notes_on_the_results": {"notes": ["It is a half-metal in HSE06: the majority spin has a gap of 4.53 eV, with the Fermi level about 0.6 eV above the gap's lower edge.", "In r²SCAN it is a half-metal too.", "The remaining notes are on the crystal's structure and ground state.", "The Pt ions lie on a symmetry axis and, by a rough count from the net moment, may have their d level partly filled. Uniform strains that split it led to no clearly lower state, but no run started from a Jahn–Teller distortion that alternates from ion to ion. So r²SCAN could have missed a gap that needs such a distortion, or an order of the orbitals or charges.", "Spin–orbit coupling takes the ground state's density of states at the Fermi level from 0.36 to 0.48 per eV per atom."]}, "run_times": {"this_property": ["HSE06 single point with band energies (18 atoms, 75 k-points, bands at 9 k-points, spin-polarised): 7.6 min on 16 vCPUs (AMD EPYC).", "PBEsol+U single point (18 atoms, 18 k-points, spin-polarised): 7 s on 4 vCPUs (AMD EPYC).", "HSE06 single point (18 atoms, 75 k-points, spin-polarised): 1.7 min on 16 vCPUs (AMD EPYC).", "Together these used 2.5 vCPU-hours."]}}